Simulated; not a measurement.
{"formula": "Zn2MnTaO6", "space_group": "P1", "property": "surface energy and band edges", "of": {"face": "(-1 1 1)", "terminations": ["2 O, with O at 0.26 Å and Zn2MnTa at 0.94 Å beneath it as cut", "O, with 2 O at 0.23 Å and Zn2MnTa at 0.94 Å beneath it as cut"]}, "method": {"name": "r²SCAN+U (U = 1.7 eV on Mn) on a slab", "program": "dft"}, "notes": ["The cut breaks 7.4 Zn–O (1.97 to 2.32 Å), 4.9 Mn–O (2.22 to 2.32 Å) and 4.9 Ta–O (1.96 to 2.04 Å) bonds per nm², besides 2.5 Zn–O (2.53 Å) contacts, for the two new faces together.", "The slab's two sides differ, so its energy and stress are their means, and any pair of numbers is in the order of the terminations.", "With a U, the d or f electrons at a face may have several states, and no other was sought.", "The slab is bare and stoichiometric. A learned potential (PET-OMat) chose its cut.", "The values leave out spin–orbit coupling.", "The remaining notes are on the crystal's structure and ground state.", "In our tests on oxides, the gap in r²SCAN with a U missed measured ones by 0.5 eV on average, and was about as often too wide as too narrow.", "r²SCAN+U can choose the wrong magnetic order, or give one to a crystal that really has none."], "caution": "Some of these results are doubtful; see the notes after them.", "structure": {"cell": {"a": 5.063, "b": 5.193, "c": 5.382, "alpha": 63.14, "beta": 89.75, "gamma": 61.9}, "sites": [["Zn", "1a", 0, 0, 0], ["Zn", "1a", 0.499, 0.017, 0.459], ["Mn", "1a", 0.7733, 0.4603, 0.3181], ["Ta", "1a", 0.2698, 0.4644, 0.8115], ["O", "1a", 0.0275, 0.5798, 0.0883], ["O", "1a", 0.1905, 0.9177, 0.6325], ["O", "1a", 0.3734, 0.9916, 0.0978], ["O", "1a", 0.5442, 0.3076, 0.587], ["O", "1a", 0.6637, 0.2978, 0.1038], ["O", "1a", 0.8992, 0.5745, 0.58]], "relaxed_in": "r²SCAN+U (U = 1.7 eV on Mn)", "starting_structure": "a calculated one from the Alexandria database", "slab": {"atoms": 120, "thickness_A": 15.8, "surface_cell": {"a": 7.41, "b": 11.08, "gamma": 84.3}}}, "values": {"mean_surface_energy_J_per_m2": null, "ionisation_energy_eV": null, "electron_affinity_eV": null}, "ground_state": {"method": "r²SCAN+U", "program": "dft", "energy_above_hull_meV_per_atom": 56, "magnetic_order": "antiferromagnetic"}, "notes_on_the_results": {"notes": ["As cut, the slab has an electric field inside, from a polar cut or from charge that passes between its sides, and it wasn't relaxed. Another termination of this face needn't have one. Such a field tilts a slab's levels, and makes its energy depend on its thickness. So its figures are unreliable, and none is given as a value."], "on_the_method": {"known_error": "None applies, since it gives no value."}}, "run_times": {"this_property": ["The learned potential PET-OMat, first guess at the structure, which DFT may not use (20 atoms): 13 s on 4 vCPUs (AMD EPYC).", "The learned potential PET-OMat, screening and relaxations of candidate slabs, 6 runs: from 79 s (at most 96 atoms, 1 face) to 8.3 min (at most 96 atoms, 13 faces) on 16 vCPUs, summing to 17 min.", "r²SCAN+U single point, 22 runs (spin-polarised): from 11 s (20 atoms, 72 k-points) to 41 min (100 atoms, 66 k-points, cell with vacuum) on 16 vCPUs, summing to 2.5 h.", "r²SCAN+U relaxation in a fixed cell, 2 runs (spin-polarised): 47 s (20 atoms, 72 k-points, 6 steps) and 10 min (60 atoms, 8 k-points, cell with vacuum, 14 steps) on 16 vCPUs (Intel Xeon).", "r²SCAN+U single point with band energies (20 atoms, 32 k-points, bands at 1 k-point, spin-polarised): 46 s on 4 vCPUs (Intel Xeon).", "HSE06 single point with band energies (20 atoms, 32 k-points, bands at 2 k-points, spin-polarised): 63 s on 16 vCPUs (AMD EPYC).", "Together these used 47 vCPU-hours.", "These runs were for 5 cuts of its faces together."]}}